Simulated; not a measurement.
{"formula": "AlPO4", "space_group": "I-4", "property": "band gap under pressure", "method": {"name": "r²SCAN, from cells of slightly less and more volume with the shape and atoms relaxed, at 0 K", "program": "dft", "known_error": "In our tests of r²SCAN on nine mostly stiff crystals without moments, the gap's dE/d ln V was on average 1.0 eV from the measured one and its dE/dP 7 meV per GPa, though a soft crystal's error per GPa can be many times that."}, "notes": ["The remaining notes are on the crystal's structure and ground state.", "A real form can lie above another if it is made at high pressure or temperature. DFT can also misrank two forms, as r²SCAN puts rutile above anatase, and hcp Co above bcc.", "The gap in r²SCAN is typically 20 to 30% too narrow, by our tests."], "caution": "The crystal's structure or ground state is in some doubt; see the notes after the results.", "values": {"gap_slope_with_pressure_meV_per_GPa": 173, "gap_slope_with_log_volume_eV": -3.5, "least_direct_gap_slope_with_log_volume_eV": -3.5, "hydrostatic_bulk_modulus_GPa": 20.3}, "measured": ["Measured on AlPO4 (berlinite, P3121): bulk modulus 36 GPa (single crystal, isothermal, K' assumed 4, diamond anvil cell XRD).", "Measured on AlPO4 (berlinite, P3121): bulk modulus 29.3 GPa (single crystal, 298 K, adiabatic).", "Measured on AlPO4 (phase not stated): bulk modulus 36 GPa."], "structure": {"cell": {"a": 5.003, "c": 7.388}, "sites": [["Al", "2a", 0, 0, 0], ["P", "2c", 0, 0.5, 0.25], ["O", "8g", 0.0995, 0.2696, 0.1323]], "relaxed_in": "r²SCAN", "starting_structure": "a calculated one from the Materials Project"}, "ground_state": {"method": "r²SCAN", "program": "dft", "energy_above_hull_meV_per_atom": 7, "band_gap_eV": 6.49, "magnetic_order": "none"}, "notes_on_the_results": {"notes": ["With 2% less and more volume (steps of 0.02 in ln V), and the shape and atoms relaxed, the pressure changes by +0.38 and −0.43 GPa, which is a bulk modulus of 20.3 GPa. Each 1% of volume changes a by 0.45% and c by 0.09%.", "The r²SCAN gap changes by +70 meV when squeezed and by −70 meV when stretched, so dE/d ln V is −3.50 eV and dE/dP is 172.8 meV per GPa.", "The gap stays direct, so the least direct gap has nearly the same slope.", "The remaining notes are on the crystal's structure and ground state.", "The crystal lies 7 meV per atom above another structure of this formula, a measured one (COD 9010367) in space group P3_121."]}, "run_times": {"this_property": ["r²SCAN relaxation in a fixed cell, 5 runs (6 atoms, 432 k-points): from 14 s (2 steps) to 27 s (5 steps) on 4 vCPUs (AMD EPYC), summing to 95 s.", "r²SCAN single point with band energies, 3 runs (6 atoms, 5×5×5 k-mesh, bands at 41 k-points): 10 to 11 s each on 4 vCPUs (AMD EPYC), summing to 32 s.", "Together these used 8.5 vCPU-minutes."]}}